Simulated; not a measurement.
{"formula": "Ba3Mg2Bi2Sb2", "space_group": "C2/m", "property": "Bader charges", "method": {"name": "r²SCAN+rVV10, with Bader's analysis of the density", "program": "our DFT code", "known_error": "In our tests on over 100 crystals, our DFT code's and VASP's mean charges of an element differed by 0.01 e in the median, and by about 0.3 e at most, in perchlorates, where our DFT code's match a calculation with all the electrons."}, "notes": ["A Bader charge is not an oxidation state: in a salt it's usually smaller, and in an alloy it also counts how the atoms share the space.", "Our own script averages the atoms' charges, and gives any maximum of the density on a bond between two like atoms of a non-metal or metalloid to those atoms.", "Electrons between the atoms, as in an electride, count as an atom's unless the density has a maximum there.", "The values leave out spin–orbit coupling."], "caution": "The crystal's structure or ground state is in some doubt; see the notes after the results.", "values": {"mean_charges_e": {"Ba": 1.29, "Mg": 1.48, "Bi": -2.05, "Sb": -1.37}, "mean_basin_volumes_Å3": {"Ba": 30.1, "Mg": 8.7, "Bi": 59.5, "Sb": 48.5}}, "structure": {"cell": {"a": 18.272, "b": 4.899, "c": 7.831, "beta": 112.54}, "sites": [["Ba", "2a", 0, 0, 0], ["Ba", "4i", 0.137, 0, 0.5761], ["Mg", "4i", 0.3238, 0, 0.0257], ["Bi", "4i", 0.2077, 0, 0.2009], ["Sb", "4i", 0.489, 0, 0.3099]], "relaxed_in": "r²SCAN+rVV10", "starting_structure": "a calculated one from the Open Quantum Materials Database"}, "ground_state": {"method": "r²SCAN+rVV10", "program": "our DFT code", "energy_above_hull_meV_per_atom": 29, "magnetic_order": "none"}, "notes_on_the_results": {"notes": ["The remaining notes are on the crystal's structure and ground state.", "The ground state's bands, in r²SCAN+rVV10, touch or overlap only slightly, and that functional can close a real gap.", "Spin–orbit coupling takes the ground state's density of states at the Fermi level from 0.09 to 0.15 per eV per atom."]}, "run_times": {"this_property": ["Our DFT code, r²SCAN+rVV10 single point with Bader charges (9 atoms, 300 k-points): 16 s on 16 vCPUs (AMD EPYC)."]}}